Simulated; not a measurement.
{"formula": "Cs2SnI2Cl4", "space_group": "I4/mmm", "property": "relaxed structure and formation energy", "method": {"name": "r²SCAN+rVV10", "program": "dft"}, "notes": ["A learned potential took the relaxation's first steps, and DFT finished it. No distortion of lower symmetry was looked for, except any that an order of spins or orbitals brings, so the crystal may be unstable against one.", "The values with spin–orbit coupling rest on a further run, with no atom moved. All the others leave it out.", "The hull is built from a list of measured and predicted phases of these elements, in the same method. Most of those were relaxed by a learned potential and then loosely by DFT, which in a few left the potential's cell as it was.", "The formation energy is relative to bcc Cs, grey Sn, solid I₂ and Cl₂ molecules.", "Our list of phases has no other structure of this formula, so none was compared.", "The gap of a halide in r²SCAN+rVV10 is typically 25 to 35% too narrow, by our tests.", "With spin–orbit coupling a gap in r²SCAN+rVV10 is usually too narrow, so it needn't be nearer the real one than the gap without."], "structure": {"cell": {"a": 7.911, "c": 10}, "sites": [["Cs", "4d", 0, 0.5, 0.25], ["Sn", "2a", 0, 0, 0], ["I", "4e", 0, 0, 0.2818], ["Cl", "8h", 0.2212, 0.2212, 0]], "relaxed_in": "r²SCAN+rVV10", "before_relaxation": {"source": "a calculated one, made by putting other elements into a structure from the Materials Project or the Crystallography Open Database and relaxing it with the learned potential PET-OMat", "space_group": "I4/mmm", "cell": {"a": 8.176, "c": 10.541}, "sites": [["Cs", "4d", 0, 0.5, 0.25], ["Sn", "2a", 0, 0, 0], ["I", "4e", 0, 0, 0.2706], ["Cl", "8h", 0.2164, 0.2164, 0]]}}, "values": {"formation_energy_eV_per_atom": -1.596, "energy_above_hull_meV_per_atom": 19, "cohesive_energy_eV_per_atom": 3.06, "band_gap_eV": 1.54, "gap_is_direct": true, "least_direct_gap_eV": 1.54, "density_g_per_cm3": 4.14, "volume_Å3_per_atom": 34.77, "magnetic_order": "none", "formation_energy_with_spin_orbit_eV_per_atom": -1.591, "band_gap_with_spin_orbit_eV": 1.32, "least_direct_gap_with_spin_orbit_eV": 1.32, "dimensions_of_bonding": 3, "is_polar": false, "nearest_neighbours_Å": {"Sn–Cl": 2.47, "Sn–I": 2.82, "Cs–Cl": 3.77}, "neighbours": {"Cs": "8 Cl at 3.77 Å and 4 I at 3.97 Å [CsCl₈I₄ cuboctahedron]", "Sn": "4 Cl at 2.47 Å and 2 I at 2.82 Å [SnCl₄I₂ octahedron]", "I": "1 Sn at 2.82 Å and 4 Cs at 3.97 Å", "Cl": "1 Sn at 2.47 Å and 4 Cs at 3.77 Å"}, "lowest_mixture_of_other_formulas": [{"formula": "Cs2SnCl6", "space_group": "Fm-3m", "share_of_atoms": 0.667, "formation_energy_eV_per_atom": -1.883, "structure_is_from": "the Materials Project"}, {"formula": "Cs2SnI6", "space_group": "Fm-3m", "share_of_atoms": 0.333, "formation_energy_eV_per_atom": -1.08, "structure_is_from": "the Materials Project"}], "energy_above_that_mixture_meV_per_atom": 19}, "notes_on_the_results": {"notes": ["No moments survive from a start with parallel spins.", "The band gap is direct, at Γ."], "on_the_method": {"known_error": "On compounds with a large volume per atom in our tests, it missed measured formation enthalpies by 0.06 eV per atom and volumes by 1.7% on average. Its competing phases and elements may have used any of our builds. Put on one zero, their energies agreed within 0.13 meV per atom in nine of ten, but about one magnetic run in fifty ended in another state."}}, "run_times": {"relaxation_and_ground_state": ["The learned potential PET-MAD, first guess at the structure, which DFT may not use (9 atoms): 13 s on 4 vCPUs (AMD EPYC).", "r²SCAN+rVV10 single point, 3 runs (9 atoms): from 7 s (5×5×5 k-mesh) to 9 s (3×3×3 k-mesh, spin-polarised) on 4 vCPUs, summing to 23 s.", "r²SCAN+rVV10 relaxation (9 atoms, 3×3×3 k-mesh, 6 steps): 11 s on 4 vCPUs (AMD EPYC).", "r²SCAN+rVV10 single point with band energies, 2 runs (9 atoms, 3×3×3 k-mesh): 6 s (bands at 10 k-points) and 12 s (bands at 37 k-points) on 4 vCPUs (AMD EPYC).", "r²SCAN+rVV10+SOC single point with band energies, 2 runs (9 atoms, 3×3×3 k-mesh): 4 s (bands at 8 k-points) and 8 s (with a search for the band edges over many further k-points) on 16 vCPUs (AMD EPYC).", "Together these used 7.5 vCPU-minutes."]}}